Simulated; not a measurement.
{"property": "core-level binding energies and their shifts (XPS)", "surface": "zinc-blende ZnS(110), with one H₂S for each top Zn, a third of them split into SH and H", "species": "What this step leaves on the surface.", "step": "First ligand exchange, on zinc-blende ZnS(110), with one H₂S for each top Zn, a third of them split into SH and H: SiH₃(NiPr₂) binds at S–H and loses NiPr₂ as HNiPr₂", "equation": "S–H* + SiH₃(NiPr₂) → S–SiH₃* + HNiPr₂", "notation": "A star marks what is bound to the surface. NiPr₂ is diisopropylamido.", "molecules": ["SiH₃(NiPr₂), (diisopropylamino)silane (DIPAS)", "HNiPr₂, diisopropylamine"], "structure_from": "r²SCAN+rVV10 in our DFT code relaxed it, after a search with a learned potential. In that functional the step's energy is -0.42 eV, where a negative one is downhill. That doesn't show that the step occurs, and the product may have lower forms.", "series": ["Core levels after a step on several surfaces: SiH₃(NiPr₂) binds at X–H and loses NiPr₂ as HNiPr₂, changing the surface"], "slab": "The slab was cut from the bulk crystal, with 5 atomic layers and a bare, relaxed back. The lowest 2 are held. The top's arrangement is the lowest in DFT of several that annealing with the learned potential PET-MAD-S proposed. Here its cell has 30 Zn, 36 S, 14 H and Si in all, on 1.22 nm², which makes 0.82 of the added species per nm². Its whole H₂S molecules would probably leave at the temperatures of deposition. The clean face is metastable, as a rearranged form of a slab of 78 atoms lies about 0.1 eV lower in r²SCAN+rVV10.", "definition": "A binding energy is the energy that takes one electron out of that atom's core shell, with the other electrons relaxed and the nuclei held, as in the main line of an X-ray photoelectron spectrum (XPS). It counts from the clean face's vacuum level, with the substrate's own lines held where they are on the clean face, as spectra are aligned in practice. A measured spectrum counts from the sample's Fermi level, and so lies several eV lower, so it's the distances between the lines here, the substrate's included, that compare with one. A shift is this line less the other, so that a positive one is a higher binding energy. Its initial-state part is the change in the depth of the shell's Kohn–Sham level without a hole, and its final-state part is the rest, which is negative where the hole is better screened. Satellites, multiplets and vibrations are left out.", "method": "Plane-wave PAW DFT in VASP 6.6.1, in r²SCAN, HSE06 and PBEsol, all on that one structure, with a cutoff of 450 eV, real-space projectors, Gaussian smearing of 0.05 eV, a shifted 2×2 mesh, and the Coulomb kernel cut off across the vacuum. The PAW files are Zn, S_GW, H and Si_GW. Each energy is the difference of two self-consistent total energies, with and without the hole (ΔSCF). The hole is spherical and has no spin, and the rest of the core is frozen. The runs have no spin. The electron leaves the slab. Our own classical correction turns the thin slab, with a hole in every cell, into a thick solid with one hole. It treats the hole as a charge in a layered dielectric (after Komsa and Pasquarello, Phys. Rev. Lett. 110, 095505, 2013), whose permittivity is the slab's own answer to a field in r²SCAN. With a hole the bands' fillings are held, with few or no empty bands, so VASP's warnings of too few bands and of their order are expected. The energy is minimised until a step gains under 3 meV, or for at most 16 steps (twice, if those still gain over 30), in PBEsol from the ground state's orbitals, and then in each other functional from the last one's. That aims at the state which grows out of the ground state, though where the hole pulls an empty level down, electrons can drift into it. HSE06 took one point of that mesh, plus r²SCAN's change from there to the whole mesh. Charges are Bader's, from critic2, and count the hole's own. They're only a rough guide to a shift, since a hole makes its atom's basin swell, and the border between two atoms of one element moves easily. So a species' gain of Bader electrons overstates what the hole draws from the slab, most of all where its atom is bonded to the surface. A bond here is a distance within about 0.4 Å of the sum of two covalent radii. For H that is 0.3 Å, so a line's fragment may be named without an H that bridges to the surface.", "scale": "The calculation gives only differences, so each functional is made to match one measured line of each element, which no shift depends on: Si 2p3/2 at 107.1 eV in SiH4 gas (our estimate from the 107.3 eV that Ozaki et al., 2016 give for Si 2p, which we take for the doublet's centre); S 2p3/2 at 170.2 eV in H2S gas (as given by Jolly, 1980); Zn 2p3/2 at 1021.8 eV from the Fermi level in zinc (as given by the X-Ray Data Booklet), with HSE06 made to match r²SCAN on ZnMe2 gas instead. ", "known_errors": "Our lab check was on bare and ended faces of Si, Ge, diamond and SiC, small organic molecules on Si and Ge, and bare III–V faces. r²SCAN missed 31 measured shifts between two lines of one element in one sample by 0.12 eV on average, or 25% of their mean size (HSE06 by 0.12 eV and PBEsol by 0.14 eV), and by 0.6 at most, and had the right sign in 24 of the 25 of 0.2 eV or more. It missed 6 distances between lines of unlike elements by 0.17 eV on average, or 0.06% (HSE06 by 0.16 eV and PBEsol by 0.24 eV), and by 0.3 at most. In a change of those from one species or surface to another it missed by 0.23 eV, or 25% of the changes' mean size. That met our own marks. It had no case like this one, with such a species on this sort of substrate, so these values' errors may be larger. The scale of Zn is set in a metallic crystal, and carries over to other materials less well. On such scales r²SCAN's binding energies of gases were off from measurements by -0.1 to +0.1 eV for Sn, -1.2 to -0.3 eV for Ti, -1.1 to -0.3 eV for Cr, +0.3 to +0.4 eV for Fe and +0.2 to +0.9 eV for Co (at most 0.3%), and no other element was tested. A distance between such a line and another element's has that error too, and shifts between like compounds should be surer. On the molecules by which we chose the PAW files, r²SCAN's shifts differed on average from those of all-electron PySCF, whose whole core relaxes, by 0.18 eV for Si (7%; 6 molecules; 0.11 eV in the final-state part alone), 0.29 eV for S (6%; 6 molecules; 0.05 eV in the final-state part alone) and 0.14 eV for Zn (6%; 3 molecules; 0.29 eV in the final-state part alone). In tests on a few insulators and semiconductors, a line moved by 0.03 eV on average and 0.16 at most with the holes twice as far apart, at the same coverage (21 holes, in PBEsol); by 0.03 eV on average and 0.10 at most with a thicker slab (9 holes, in PBEsol); by 0.01 eV on average and 0.08 at most with a finer k-mesh (15 holes, in PBEsol); by 0.03 eV on average and 0.13 at most with a cutoff of 600 eV and exact projectors (9 holes, in r²SCAN). Between our thin slabs of one compound, the distance of the substrate's own lines from each other varies by up to about 0.4 eV (0.7 in SrTiO₃). No shift of a surface species from a free molecule was checked against measurements, and such a one also has the error of the face's vacuum level. The lines are for this coverage, and include the field of the species in the other cells. In three PBEsol tests outside metals, a quarter of the coverage moved a line by 0.14 to 0.37 eV, or 14 to 27% of the species' change to the vacuum level. A line also depends on its structure: bonds 0.02 Å shorter moved one molecule's Hf 4f by 0.22 eV.", "substrate": {"about": "Its own lines are of a hole on one atom near the clean slab's middle, which is only 6 Å under its outermost atoms, moved by their initial-state shifts to the mean of that element's atoms there.", "binding_energy_eV": {"Zn 2p3/2": {"r²SCAN": 1026.57, "HSE06": 1026.63, "PBEsol": 1026.46}, "S 2p3/2": {"r²SCAN": 166.37, "HSE06": 166.36, "PBEsol": 166.47}}, "electronic_permittivity_in_the_slab's_middle_in_r²SCAN": 5.4, "change_of_the_vacuum_level_from_the_clean_face's_in_r²SCAN_eV": 0.0}, "lines": [{"line": "Si 2p3/2", "atom": "Si1", "which_is": "Si in SiH3, bonded to 3 H, and to S of the surface", "atoms_like_it_with_itself": 1, "bond_lengths_ang": {"H": [1.48, 1.49, 1.49], "surface S": [2.12]}, "height_over_the_clean_face's_outermost_heavy_atom_ang": 1.4, "binding_energy_eV": {"r²SCAN": 105.47, "HSE06": 105.49, "PBEsol": 105.41}, "shifts": [{"from": "free SiH3(NiPr2)'s Si bonded to 3 H and N", "eV": {"r²SCAN": -0.94, "HSE06": -0.96, "PBEsol": -0.98}, "initial-state_part_in_r²SCAN_eV": 0.5, "final-state_part_in_r²SCAN_eV": -1.44}], "in_r²SCAN": {"bader_charge_without_and_with_the_hole_e": [2.59, 1.55], "species'_gain_of_bader_electrons_with_the_hole": 0.79, "correction_for_the_hole's_images_already_included_eV": 2.87}}, {"line": "S 2p3/2", "atom": "S2", "which_is": "surface S bonded to Zn, and to Si of the species", "atoms_like_it_with_itself": 1, "bond_lengths_ang": {"Zn": [2.3], "species Si": [2.12]}, "hydrogen_bonds": ["accepted from S, 2.60 Å from the H", "accepted from S, 2.23 Å from the H"], "height_over_the_clean_face's_outermost_heavy_atom_ang": -0.1, "binding_energy_eV": {"r²SCAN": 166.28, "HSE06": 166.25, "PBEsol": 166.4}, "shifts": [{"from": "the substrate's own line", "eV": {"r²SCAN": -0.08, "HSE06": -0.11, "PBEsol": -0.08}, "initial-state_part_in_r²SCAN_eV": -0.59, "final-state_part_in_r²SCAN_eV": 0.51}], "in_r²SCAN": {"bader_charge_without_and_with_the_hole_e": [-1.19, -0.71], "correction_for_the_hole's_images_already_included_eV": 2.69}}], "agreement_of_the_functionals": {"shifts_whose_sign_they_agree_on": 1, "shifts_whose_sign_they_disagree_on": 0, "other_shifts_within_0.1_eV_of_zero_in_one_or_more": 1, "their_mean_span": "0.03 eV, or 7% of the shifts' mean size"}, "clean_face's_top_atoms'_binding_energies_in_r²SCAN_eV": ["S bonded to 2 H and Zn, 0.1 Å deep: 168.48", "S bonded to H and Zn, 0.0 Å deep: 166.49", "S bonded to H and 3 Zn, 2.2 Å deep: 167.68", "S bonded to 3 Zn, 1.9 Å deep: 166.10", "S bonded to 4 Zn, 3.8 Å deep: 166.49"], "structure": {"about": "In Å, with z along the outward normal. The atoms with lines are numbered, and the rest of the species and the slab's nearest atoms follow.", "cell_ang": [[11.391, 0.0, 0.0], [0.0, 10.739, 0.0], [0.0, 0.0, 23.0]], "atoms": ["Si1 0.00 0.00 0.00", "S2 0.07 1.47 -1.52", "H 1.09 -0.99 -0.18", "H -1.30 -0.73 0.01", "H 0.18 0.67 1.31", "H -2.17 1.41 -1.45", "Zn 0.01 0.08 -3.35", "H -1.45 3.33 -2.51", "H 2.04 -2.00 -2.48", "H 3.00 2.23 -2.03", "S -3.53 1.16 -1.40", "S 0.35 -3.97 -1.49", "S -1.65 -1.48 -3.28", "S 2.10 -1.18 -3.55", "H 2.85 -3.82 -1.46"]}, "run_times": ["the ground state of a slab in VASP, in PBEsol and then r²SCAN, with its answer to a field (81 atoms): 970 s on 16 vCPUs (AMD EPYC).", "the ground state of a slab in VASP, in PBEsol and then r²SCAN and then HSE06 (81 atoms): 1,918 s on 16 vCPUs (AMD EPYC).", "a core hole of a slab in VASP, in PBEsol and then r²SCAN, 2 runs (81 atoms): 340 to 460 s each on 16 vCPUs (Intel Xeon).", "a core hole of a slab in VASP, in PBEsol and then r²SCAN and then HSE06, 2 runs (81 atoms): 825 to 2,129 s each on 16 vCPUs (AMD EPYC, Intel Xeon)."]}